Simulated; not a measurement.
{"step": "Ti(N(CH3)2)Cl2* → Ti(N(CH3)2)Cl* + Cl*", "face": "γ-TiAl(110)", "about": "Part of a network of reactions for the thermal atomic layer deposition of TiAl on itself. The slab was cut from the crystal at rev-vdW-DF2's lattice (a = 2.808, c = 4.064 Å), and is 8.4 Å thick, with its lowest 57% of atoms held and Al outermost. Its indices are those of the usual four-atom cell, whose a is √2 times that one. In rev-vdW-DF2 it had the lowest surface energy, by only 1 to 3%, of 8 endings of 5 low-index faces that aren't polar, each in its smallest cell, at chemical potentials midway between those of the film's equilibria with its two neighbouring solids. In rev-vdW-DF2's tests of this slab with Cl, CO and an adatom, a finer k-mesh than the energies' moved an energy of adsorption by up to 0.02 eV (1.3%), a wider cell (where the site was the same) by 0.02 eV (1.4%), and more held layers by 0.09 eV (6.0%), where the percentages are of those energies' mean size. The film is taken to be this form of the crystal, though it may grow in another, or be amorphous. The clean slab has no moment in rev-vdW-DF2, but r²SCAN+rVV10 has a magnetic state that is 5 meV an atom lower, which isn't used.", "method": "Plane-wave PAW DFT in our DFT code. rev-vdW-DF2 made the structures and vibrations, from starts that learned potentials proposed, and r²SCAN+rVV10, optB88-vdW and RPBE are single points on those structures. optB88-vdW is close kin to rev-vdW-DF2, so their agreement shows little, and RPBE has no dispersion, so it binds large fragments too weakly. A star marks what is adsorbed. Each fragment is alone in its cell on a clean face, where a film that grows is crowded and rough. Energies are electronic, with no zero-point energy unless they say so. The slab is Al48Ti36, with its lowest 48 atoms held, in a cell of 1.37 nm² by 25 Å, with a dipole correction. Its k-mesh is 2×2 shifted for structures and 3×3 for energies, which are extrapolated from a Gaussian smearing of 0.2 eV. Each energy had a search for lower electronic states. rev-vdW-DF2's also tested for a magnet, and the other methods have spin only where it found one. Wavenumbers are with the slab held still, so by the reduced mass the stretch of a bond to one of its atoms is too low, by up to about half where that atom is much the lighter. Reactants and products are each at their lowest found, and apart, from runs that aren't among those timed here. Atoms count as bonded within 1.22 times the sum of their covalent radii plus 0.1 Å, and hollows of different stacking aren't told apart.", "search": "The learned potential PET-MAD began 18 scans and 40 guesses with the bonds half made, and refined the lowest, which it also tried at 24 other places. Another learned potential climbed from 32 copies of the lowest tops. DFT tried 3 of the lowest paths, and a lower one may exist. Moves between sites and conformers are taken to be faster than the step. One calculator jumped between all these structures, which is the likely cause of any warning on its trajectory's energy.", "known_errors": ["Against 15 barriers of small molecules on Ru, Rh, Ir and NiAl, derived from measurements (three are those of functionals that match molecular beams, one of them RPBE), the mean absolute error was 0.41 eV (46% of the mean size) in rev-vdW-DF2, 0.50 (55%) in r²SCAN+rVV10, 0.35 (39%) in optB88-vdW and 0.16 (18%) in RPBE. On average rev-vdW-DF2 put the 7 from the gas 0.56 eV (77%) too low, the 5 splittings on the surface 0.29 eV (31%) too low and the 3 recombinations 0.28 eV (22%) too high. In rev-vdW-DF2, 29 differences between them of over 0.2 eV (0.87 on average) were 58% off, and 86% had the right sign. So rev-vdW-DF2 missed our pass mark (0.2 eV and 25%, with differences under 50% off and 85% right in sign). RPBE met it. Trends between faces are barely tested. No measured case had a halogen, a precursor or a large ligand, or was on Mo or a silicide.", "In all 26 whole reactions that were checked against tabulated enthalpies (of metal halides, carbonyls and RuO₄), all four methods put the way from the gaseous precursor to the film too far uphill, by a mean 1.6 to 1.9 eV a molecule (47% to 57% of the mean size). Their spread doesn't show this error, and how it's shared among the steps is unknown.", "A random 162 steps were searched again on PET-MAD alone, about three times as hard and from another seed. In rev-vdW-DF2 its top was over 0.1 eV lower (about 14% of a typical barrier) in 24, and that much higher in 11. Only 10 of the lower ones were converged saddles that lead to the products, and those were at most 0.5 eV lower.", "As a test of the program alone, VASP made r²SCAN+rVV10 single points on the same structures for 1099 steps of smaller fragments without spin. Its barriers differed from our DFT code's by a mean 0.004 eV (0.6% of their mean size), and by at most 0.03."], "outcome": "The top is a saddle that was converged on DFT's forces, with a negative curvature along its mode. DFT relaxations from its two sides gave the structures before and after it. Those could stop at 0.05 eV/Å, so either may be a shelf and no true minimum.", "top_above_the_reactants_eV": {"rev-vdW-DF2": 0.5, "r²SCAN+rVV10": 0.59, "optB88-vdW": 0.49, "RPBE": 0.41, "range": "0.18 eV, 36% of their mean size (0.10 eV without RPBE)"}, "reaction_energy_eV": {"rev-vdW-DF2": 0.44, "r²SCAN+rVV10": 0.53, "optB88-vdW": 0.45, "RPBE": 0.28, "range": "0.25 eV, 59% of their mean size (0.09 eV without RPBE)", "signs": "agree"}, "rates": {"about": "By transition-state theory, at kT/h over the highest in free energy of the top and the two sides, with no tunnelling, diffusion or count of equivalent paths. Where two fragments meet, a constant is per site, and is to be multiplied by both coverages. The adsorbate's atoms vibrate harmonically on a rigid slab, with imaginary modes and those under 50 cm⁻¹ raised to that, which understates the entropy of what is loosely bound.", "°C": [200, 300, 400], "forward": {"rev-vdW-DF2_zero_point_change_to_the_top_eV": -0.04, "rev-vdW-DF2_prefactor_over_the_top_at_300_°C_per_s": "9.6e+12", "log10_rate_constant_per_s": {"rev-vdW-DF2": [8.0, 8.9, 9.6], "r²SCAN+rVV10": [7.0, 8.1, 8.9], "optB88-vdW": [8.1, 9.0, 9.6], "RPBE": [9.0, 9.7, 10.2], "range": [2.0, 1.6, 1.3], "range_without_RPBE": [1.1, 0.9, 0.7]}}, "backward": {"rev-vdW-DF2_zero_point_change_to_the_top_eV": -0.01, "rev-vdW-DF2_prefactor_over_the_top_at_300_°C_per_s": "2.2e+12", "log10_rate_constant_per_s": {"rev-vdW-DF2": [11.8, 11.9, 12.0], "r²SCAN+rVV10": [11.7, 11.9, 11.9], "optB88-vdW": [11.9, 12.0, 12.1], "RPBE": [11.1, 11.3, 11.5], "range": [0.8, 0.7, 0.6], "range_without_RPBE": [0.2, 0.1, 0.2]}}}, "in_rev-vdW-DF2": {"apart": {"Ti(N(CH3)2)Cl2*": "Ti to 4 Al and 1 Ti; N to 1 Al; Cl to 1 Al", "Ti(N(CH3)2)Cl*": "Ti to 4 Al and 1 Ti; N to 1 Al; Cl to 1 Al", "Cl*": "Cl to 2 Al"}, "along_the_path": {"before": {"eV_against_the_top_on_the_structures_mesh": -0.41, "parting_Ti1–Cl12_Å": 2.4, "bonded": "Ti to 4 Al and 1 Ti; N to 1 Al; Cl to 1 Al (×2)"}, "top": {"eV_against_the_top_on_the_structures_mesh": 0.0, "parting_Ti1–Cl12_Å": 3.29, "bonded": "Ti to 4 Al and 1 Ti; N to 1 Al; Cl to 1 Al; Cl to 2 Al"}, "after": {"eV_against_the_top_on_the_structures_mesh": -0.01, "parting_Ti1–Cl12_Å": 3.62, "bonded": "Ti to 4 Al and 1 Ti; N to 1 Al; Cl to 1 Al; Cl to 2 Al"}}, "at_the_top": {"bonds_to_the_slab_Å": {"Ti1–Ti(s)": [2.61], "Ti1–Al(s)": [2.78, 2.82, 2.88, 2.89], "N6–Al(s)": [2.0], "Cl11–Al(s)": [2.48], "Cl12–Al(s)": [2.44, 2.54]}, "own_bonds_Å": {"Ti1–N6": 2.09, "C2–N6": 1.48, "N6–C7": 1.48, "Ti1–Cl11": 2.37}, "bader_charge_e": -1.32, "bader_charges_e": {"Ti1": 1.05, "C2": 0.26, "N6": -1.36, "C7": 0.3, "Cl11": -0.76, "Cl12": -0.85}, "work_function_eV": {"clean": 4.29, "with_it": 4.09}, "d_band_centre_of_the_bonded_atoms_when_clean_eV": 1.13, "moment_of_the_cell_μB": 0.47, "largest_move_of_a_slab_atom_Å": 0.2, "wavenumbers_cm-1": "62i 47 62 74 90 102 117 120 159 186 191 197 222 229 288 329 385 479 876 1023 1060 1094 1119 1204 1383 1409 1413 1427 1434 1451 2869 2893 2925 2944 2956 3007", "structure_Å": "Ti1 0.00 0.00 1.34; C2 -0.86 -2.25 2.80; H3 -0.56 -1.92 3.81; H4 0.03 -2.57 2.24; H5 -1.51 -3.14 2.91; N6 -1.57 -1.17 2.08; C7 -2.67 -0.65 2.91; H8 -3.35 -1.47 3.19; H9 -2.28 -0.19 3.84; H10 -3.25 0.10 2.36; Cl11 1.66 1.23 2.50; Cl12 -1.79 2.67 2.05; Ti(s) 0.04 0.01 -1.27; Al(s) 2.14 -1.40 0.02; Al(s) -2.07 -1.44 0.16; Al(s) 2.19 1.41 0.08; Al(s) -2.05 1.40 -0.01; Al(s) -1.97 4.22 0.05"}}, "doubts": ["Some of these results are doubtful; see the notes after them."], "notes_on_the_results": {"doubts": ["Ti(N(CH3)2)Cl* has a moment, but r²SCAN+rVV10 would make the whole slab a magnet. So that method ran without spin, and its energy includes rev-vdW-DF2's change with spin, of -0.02 eV.", "Ti(N(CH3)2)Cl* has a moment in RPBE that differs from rev-vdW-DF2's by over 2 μB, so that energy may include the slab's own magnetism.", "The top has a moment, but r²SCAN+rVV10 would make the whole slab a magnet. So that method ran without spin, and its energy includes rev-vdW-DF2's change with spin, of -0.04 eV.", "The top has a moment in RPBE that differs from rev-vdW-DF2's by over 2 μB, so that energy may include the slab's own magnetism."]}, "run_times": ["a search for a fragment's poses with the learned potential PET-MAD (96 atoms): 1,140 s on 16 vCPUs (Intel Xeon).", "a search for a step's saddles with the learned potential PET-MAD (96 atoms): 3,621 s on 16 vCPUs (Intel Xeon).", "rev-vdW-DF2 search for a saddle and its ends in our DFT code, with the learned potential PET-MAD choosing the steps (96 atoms): 5,206 s on 16 vCPUs (AMD EPYC).", "rev-vdW-DF2 relaxation of a slab in our DFT code (84 atoms): 24 s on 16 vCPUs (AMD EPYC).", "rev-vdW-DF2 single point on a slab in our DFT code, with a search for lower electronic states, 4 runs (84 to 96 atoms): 22 to 260 s each on 16 vCPUs (AMD EPYC).", "r²SCAN+rVV10 single point on a slab in our DFT code, with a search for lower electronic states, 2 runs (84 to 96 atoms): 85 to 317 s each on 16 vCPUs (AMD EPYC, Intel Xeon).", "optB88-vdW single point on a slab in our DFT code, with a search for lower electronic states, 2 runs (84 to 96 atoms): 35 to 240 s each on 16 vCPUs (AMD EPYC).", "RPBE single point on a slab in our DFT code, with a search for lower electronic states, 2 runs (84 to 96 atoms): 26 to 586 s each on 16 vCPUs (AMD EPYC).", "searches for saddles and their ends with a learned potential, and not DFT (96 atoms): 24 s on one shared H100.", "rev-vdW-DF2 force constants of an adsorbate by finite differences in our DFT code, 2 runs (96 atoms): 1,164 to 2,731 s each on 16 vCPUs (AMD EPYC, Intel Xeon)."]}